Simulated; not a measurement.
{"formula": "Sc2B3C", "space_group": "Pmm2", "property": "orbital make-up of the electronic states", "method": {"name": "r²SCAN, with Löwdin's projections of the states", "program": "our DFT code", "known_error": "In our tests on 61 crystals, our DFT code and VASP agreed within 0.05 eV on a centre and 1 point on a share nine times in ten, but another choice of orbitals often changes a share by 10 to 60% of itself, and typically moves a centre by 0.1 eV, or by 0.3 for an early metal's d and 0.7 for a metal's p."}, "notes": ["Our DFT code projects the states on free atoms' orbitals, made orthogonal by Löwdin's method, and our own script averages over energy, so counts and shares are approximate.", "A shell's centre is the mean energy of the middle 80% of its filled states, over all its element's atoms, and its marks are the means around their 10% and 90% points. Its count includes its share of the bonds, so a formally empty shell has one too.", "Energies are from the Fermi level, and states are counted down to −17 eV. A shell may have gaps between its marks, so its centre is a mean and needn't be a level. Weight in a distant band can pull a mark far out, and the centre too.", "Densities of states are of both spins, and are converged to about 5%, except beside narrow peaks and in dips. Those at the Fermi level are averaged over about 0.1 eV, so beside a steep edge they take in its tail.", "The rest of the states lies in shells that aren't named, such as most elements' outer s, or in no orbital, as between the atoms. Most metals' empty p shells aren't projected on, so their neighbours' counts and shares take in part of that weight.", "The d shell of Sc is wide enough to take in part of the neighbours' states, so its weight in the filled states and at the Fermi level can be too high."], "structure": {"cell": {"a": 3.033, "b": 3.556, "c": 5.256}, "sites": [["Sc", "1a", 0, 0, 0], ["Sc", "1c", 0.5, 0, 0.4943], ["B", "1b", 0, 0.5, 0.3262], ["B", "1b", 0, 0.5, 0.6679], ["B", "1d", 0.5, 0.5, 0.837], ["C", "1d", 0.5, 0.5, 0.1597]], "relaxed_in": "r²SCAN", "starting_structure": "a calculated one from the Open Quantum Materials Database"}, "values": {"filled_shells": {"Sc 3d": {"electrons_per_atom": 1.9, "centre_eV": -2.86, "lower_mark_eV": -9.0, "upper_mark_eV": -0.4}, "B 2p": {"electrons_per_atom": 2.5, "centre_eV": -4.51, "lower_mark_eV": -10.1, "upper_mark_eV": -1.7}, "C 2p": {"electrons_per_atom": 3.3, "centre_eV": -5.41, "lower_mark_eV": -9.2, "upper_mark_eV": -2.7}}, "states_at_the_fermi_level_per_eV_per_atom": 0.22, "mean_states_per_eV_per_atom_in_ranges_from_the_fermi_level": {"−1.5 to 0 eV": 0.25, "−0.3 to 0 eV": 0.24, "0 to 0.3 eV": 0.2, "0 to 1.5 eV": 0.13}, "shares_at_the_fermi_level_percent": {"Sc 3d": 72, "B 2p": 18, "C 2p": 4, "the rest": 6}, "states_at_the_fermi_level_per_eV_per_atom_of_its_element": {"Sc 3d": 0.47, "B 2p": 0.078, "C 2p": 0.058}}, "ground_state": {"method": "r²SCAN", "program": "our DFT code", "energy_above_hull_meV_per_atom": 13, "magnetic_order": "none"}, "notes_on_the_results": {"notes": ["Within 1.5 eV of the Fermi level the density of states, per eV and atom and averaged over about 0.1 eV, is highest (0.28) at −0.60 eV. Within 1.5 eV of the Fermi level it is lowest (0.073) at +1.00 eV.", "The remaining notes are on the crystal's structure and ground state.", "The crystal lies 13 meV per atom above another structure of this formula, one from our own calculations in space group Fmmm."]}, "run_times": {"this_property": ["Our DFT code, r²SCAN single point with density of states (6 atoms, 840 k-points, 5,148-point k-mesh for the density of states): 13 s on 16 vCPUs (AMD EPYC)."]}}